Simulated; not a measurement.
{"formula": "ScNbO4", "space_group": "P2/c", "property": "point defect", "of": {"defect": "interstitial Nb"}, "method": {"name": "HSE06 supercell at one k-point, with the atoms relaxed from where r²SCAN left them after a search in PBEsol, and corrected for its size, with r²SCAN's changes of energy in a larger supercell of 240 atoms", "program": "VASP 6.6.1, with our DFT code for the band gap and the permittivities, and pydefect 0.10.1 for the correction", "known_error": "This sort of defect wasn't checked systematically, but donors' levels deeper than 0.1 eV were 0.3 eV from measured ones on average, and anion vacancies' 0.5 eV; those tests had no larger supercell and no relaxation in the hybrid."}, "notes": ["Charges from +5 to −1 were calculated, in a supercell of 96 atoms whose images lie 11.2 Å apart. There, at one mean-value k-point, away from Γ, VASP relaxed 43 defect structures with PBEsol, and then, with r²SCAN, the best at each charge that the defect held. A relaxation stops, often at its first step in the second functional, once it is predicted to gain under 4 meV more in the first or 8 meV in the second, and that gain is counted. One that runs out of steps may have up to 50 meV left. The size correction (after Kumagai and Oba) uses a static permittivity of 19 to 32 by axis.", "The remaining notes are on the crystal's structure and ground state.", "In a wide-gap oxide of Ti, V, Nb, Ta, Mo or W, the gap in r²SCAN is typically 0 to 15% below the measured edge of absorption, by our tests."], "caution": "Some of these results are doubtful; see the notes after them.", "structure": {"cell": {"a": 4.821, "b": 5.689, "c": 5.093, "beta": 91.08}, "sites": [["Sc", "2e", 0, 0.1824, 0.25], ["Nb", "2f", 0.5, 0.6838, 0.25], ["O", "4g", 0.236, 0.1144, 0.5928], ["O", "4g", 0.2815, 0.3937, 0.0621]], "relaxed_in": "r²SCAN", "starting_structure": "a calculated one from the Materials Project"}, "values": {"host_band_gap_eV": 5.21, "stable_charges": [5, 3, 2, 1, 0, -1], "further_charges_may_be_stable": true, "transition_levels": [{"charges": "+5/+3", "above_valence_band_eV": 2.83, "below_conduction_band_eV": 2.38}, {"charges": "+3/+2", "above_valence_band_eV": 3.33, "below_conduction_band_eV": 1.87}, {"charges": "+2/+1", "above_valence_band_eV": 3.48, "below_conduction_band_eV": 1.73}, {"charges": "+1/0", "above_valence_band_eV": 4.04, "below_conduction_band_eV": 1.17}, {"charges": "0/-1", "above_valence_band_eV": 4.18, "below_conduction_band_eV": 1.03}]}, "ground_state": {"method": "r²SCAN", "program": "our DFT code", "energy_above_hull_meV_per_atom": 0, "magnetic_order": "none"}, "notes_on_the_results": {"notes": ["VASP then relaxed the perfect cell and seven of the defect's structures in HSE06, on the same lattice. The perfect cell's atoms moved by up to 0.02 Å, which gained 0.12 eV, and the defect's structures were given the same moves beforehand. The valence-band top is the perfect cell's highest level, moved by r²SCAN's step from its k-point to the true top. The gap of 5.21 eV is HSE06's by our DFT code on r²SCAN's structure, plus the 0.08 eV by which relaxing widened it at the cell's k-point.", "With r²SCAN, VASP also relaxed the states that are stable or nearly so in a larger supercell, of 240 atoms whose images lie 15.4 Å apart, and corrected them likewise. That changed their energies by +0.23 eV at +5, +0.11 eV at +4, +0.05 eV at +3, +0.01 eV at +2, −0.03 eV at +1, −0.06 eV at 0 and −0.08 eV at −1. HSE06 wasn't run in that cell, and its energies at those charges are given the same changes.", "As the Fermi level rises through the gap, the defect's charge goes from +5 to +3, then +2, then +1, then 0, then −1. (+5/+3) lies 2.83 eV above the valence-band top and 2.38 eV below the conduction-band bottom. It takes more than one electron at once, but there the charge +4 lies 0.02 eV higher, so near that a negative U isn't shown. (+3/+2) lies 3.33 eV above the valence-band top and 1.87 eV below the conduction-band bottom. (+2/+1) lies 3.48 eV above the valence-band top and 1.73 eV below the conduction-band bottom. (+1/0) lies 4.04 eV above the valence-band top and 1.17 eV below the conduction-band bottom. (0/−1) lies 4.18 eV above the valence-band top and 1.03 eV below the conduction-band bottom.", "Counting from the valence-band top, the study from r²SCAN's energies, in HSE06's gap of 5.13 eV on r²SCAN's structure, has (+5/+3) at 2.94 eV; (+3/+2) at 3.30 eV; (+2/+1) at 3.45 eV; (+1/0) at 3.93 eV; (0/−1) at 4.13 eV.", "At a charge of +3, it has 6 O at 2.00 to 2.11 Å. At a charge of +2, with one unpaired electron and 82% of the atoms' spin on two Nb, it has 6 O at 1.99 to 2.13 Å. At a charge of +1, it has 6 O at 2.01 to 2.21 Å. At a charge of +5, it has 6 O at 1.90 to 2.14 Å, and one Sc atom has moved 2.4 Å away from it. At a charge of 0, with one unpaired electron and 69% of the atoms' spin on two Nb, it has 6 O at 2.10 to 2.13 Å.", "The defect's own relaxation in HSE06 gained 0.04 eV at +5, 0.04 eV at +4, 0.04 eV at +3, 0.03 eV at +2, 0.03 eV at +1, 0.03 eV at 0 and 0.04 eV at −1.", "The following capture's numbers are only for information, and aren't settled, since one of its two states isn't counted as stable. At a charge of +3 the defect can capture a hole from the valence-band top, which frees 2.81 eV. The atoms then move, by 1.8 amu^½ Å in mass-weighted distance, and give 0.97 eV to phonons, so the emission peaks at 1.84 eV. Of that relaxation, 0.36 eV is the correction for the cell's size, mostly for the ions' polarisation beyond it. The motion and its forces are only those within the cell. By the forces that set off that motion, the phonons' mean energy is 75 meV, and so the Huang–Rhys factor is 13. That makes the band 0.64 eV wide at half its height in the cold, and 0.67 eV at 300 K. The two states' parabolas cross 0.87 eV up, which is the classical barrier to capture without light. Any error in HSE06's gap passes into these energies. This capture is at the level (+4/+3), 2.81 eV above the valence-band top and 2.40 eV below the conduction-band bottom. That isn't among the levels above, since the state at a charge of +4 misses being stable by 0.02 eV where it comes nearest. In that state, with one unpaired electron and 81% of the atoms' spin on two Nb, it has 6 O at 1.95 to 2.07 Å.", "Where Nb has a partly filled d or f shell, its levels are less sure, since its starting structures and spins come from semilocal functionals, and a hybrid too can misplace such a shell. At a charge of +5 the correction for the cell's size is 2.2 eV. It takes the charge as a point, and hasn't been tested here at so high a charge, so what rests on that state is less sure than usual.", "Each charge's spin was chosen at a k-point that splits degenerate levels, and in PBEsol unless another came close there, so a higher one may be the true one. Only its likeliest places were calculated, so a lower one may have been missed. At a charge of +5 it has pushed one Sc so far that it may have taken that atom's site, and left that atom as the interstitial. The two may then cost less apart. Only the nearest neighbours are listed, so longer bonds may be left out.", "The charges +2 and 0 are stable by 0.07 eV at most, which is within this method's error, so they may not all be stable. In such a compound of Nb, HSE06's gap may be too wide as well as too narrow, and the levels' depths err with it."]}, "run_times": {"this_property": ["Our DFT code, r²SCAN single point (12 atoms, 72 k-points): 7 s on 4 vCPUs (AMD EPYC).", "Our DFT code, HSE06 single point with band energies (12 atoms, 40 k-points, bands at 12 k-points): 70 s on 16 vCPUs (AMD EPYC).", "Our DFT code, r²SCAN single point with band energies (12 atoms, 144 k-points, bands at 4 k-points): 11 s on 4 vCPUs (AMD EPYC).", "Our DFT code, r²SCAN DFPT Γ-point phonons, permittivity and Born charges with their ground state (12 atoms, 72 k-points, further k-points of its own for the field's response): 17 s on 16 vCPUs (AMD EPYC).", "pydefect, finite-size charge corrections, 61 runs: 2 to 4 s each on 4 vCPUs, summing to 2.5 min.", "Its runs, timed or not, include those on the perfect crystal, and the semilocal search for the defect's structures."]}}